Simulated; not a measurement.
{"material": "amorphous Sb₃₃S₃₆Te₃₁", "nominal_atomic_percent": {"S": 36.0, "Sb": 33.0, "Te": 31.0}, "how_its_cells_were_made": "A learned potential (a NEP) cooled 6 melts of about 100 atoms (starting temperature 1200 K) at 0.7 K/ps, under 0.3 GPa, and another, PET-MAD, annealed them. VASP, in r²SCAN+rVV10 without spin, then relaxed each glass's atoms and volume at 0 K. The melts were cooled under a load, which was chosen to bring six trial glasses near their measured densities. So fast a quench leaves more disorder than a real glass has, and the composition may really crystallise or unmix.", "cells": 6, "density": {"method": "The volume that VASP's r²SCAN+rVV10 gave after the learned potential's quench.", "known_error": "It was about 4% under the measured density in 32 chalcogenide glasses and films.", "g_per_cm3": 4.9}, "thermal_conductivity": {"method": "Calculated by the harmonic theory of Allen and Feldman, in r²SCAN+rVV10 without spin, by our plane-wave PAW DFT code. That relaxed each cell's atoms again at its volume, to 0.003 eV/Å, and found its force constants by perturbation theory, at 300 eV and Γ. They were interpolated to 4×4×4 wavevectors, with the long-ranged forces of the Born charges. Those forces are left out in cells 1, 2, 4 and 6, where the filled and empty levels at that k-point, which may be a defect's, lie within 0.5 eV, and the levels there are smeared by 0.05 eV. A mode's diffusivity sums its couplings to the others by the heat flux, and we gave that sum's delta function a Gaussian's standard deviation of 0.35 to 0.38 meV, which is four spacings of the lower half of the modes. The modes have Bose–Einstein statistics, and the structure is frozen at every temperature. Anharmonicity, the long free paths of sound waves, any electrons' heat and a film's interfaces are left out.", "known_error": "It usually reads low, and it failed its check on changes. For about 35 chalcogenide glasses and films at room temperature, it gave a median of about 0.75 of the measured value, and 0.6 to 1.15 for eight in ten. Most bulk selenides read about 0.7, as did Ge₂Sb₂Te₅, the best-measured film, while one laboratory's films and two Te-rich glasses mostly read high. It followed the changes among bulk Ge–Ga–Se glasses, but among like tellurides it did worse than assuming none. Other temperatures are unchecked, and many such glasses soften or crystallise below 600 K.", "numerical_tests": "In tests on about ten chalcogenide cells, another k-point moved the value at 300 K by up to 4%, and the recommended 500 eV by about 1% at most. Leaving out the Born charges' forces lowered it by 2 to 6%. VASP's force constants, with our own sum, gave 7% more in one cell. Twice the atoms moved GeSe₂'s by −1 ± 3%.", "cautions": ["Some of these results are doubtful; see the notes after them."], "at_300_k_w_per_m_k": 0.165, "its_standard_error_over_the_cells": 0.004, "by_cell_at_300_k_w_per_m_k": {"1": 0.156, "2": 0.165, "3": 0.183, "4": 0.172, "5": 0.158, "6": 0.156}, "thermal_diffusivity_at_300_k_mm2_per_s": 0.129, "by_temperature_w_per_m_k": {"100 K": 0.147, "150 K": 0.156, "200 K": 0.161, "250 K": 0.163, "300 K": 0.165, "400 K": 0.166, "500 K": 0.167, "600 K": 0.167}, "notes_on_the_results": {"cautions": ["In cells 3, 4 and 5, some interpolated modes away from Γ are imaginary, and are left out."]}}, "minimum_thermal_conductivity": {"method": "Cahill and Pohl's formula, for comparison, with the speeds of sound from Voigt's averages of VASP's r²SCAN+rVV10 elastic constants. For those a learned potential proposed how the ions follow a strain.", "known_error": "It reads high. For about 35 chalcogenides, the value at 300 K was a median 1.3 times the measured one, and 1.1 to 2.1 for eight in ten. Such cells' Young's moduli average about 14% under the measured ones, so the speeds are probably a little low.", "longitudinal_and_transverse_speeds_km_per_s": [2.36, 1.28], "at_300_k_w_per_m_k": 0.27, "at_high_temperature_w_per_m_k": 0.28}, "thermodynamics": {"method": "Our harmonic sums over the same r²SCAN+rVV10 modes of our DFT code, at constant volume.", "known_error": "They weren't checked against measurements. They leave out anharmonicity, expansion, the glass transition and the configurational entropy.", "heat_capacity_j_per_g_k": {"100 K": 0.197, "150 K": 0.229, "200 K": 0.246, "250 K": 0.255, "300 K": 0.26, "400 K": 0.266, "500 K": 0.268, "600 K": 0.27}, "vibrational_entropy_at_300_k_j_per_k_and_mole_of_atoms": 43.1, "zero_point_energy_mev_per_atom": 25.3}, "vibrations": {"method": "Our sums over the same harmonic r²SCAN+rVV10 modes and Allen–Feldman diffusivities of our DFT code, with the cells pooled. A participation ratio is 1 where all atoms share a mode's energy equally.", "known_error": "They weren't checked against measurements. In four cells of various glasses, VASP's wavenumbers agreed within about 5 cm⁻¹ (root mean square). So small a cell describes the lowest band poorly, and overstates a localised mode's participation ratio.", "columns": ["per cent of the modes", "their mean diffusivity in mm²/s", "per cent of the conductivity at 300 K", "their mean participation ratio at Γ", "per cent of the infrared intensity at Γ, by the Born charges of cells 3 and 5"], "by_wavenumber_per_cm": {"0 to 20": [2.7, 0.531, 11.8, 0.33, 1.1], "20 to 40": [9.8, 0.297, 23.6, 0.4, 2.7], "40 to 60": [12.4, 0.205, 20.6, 0.4, 3.4], "60 to 80": [11.7, 0.146, 13.8, 0.38, 4.6], "80 to 100": [8.9, 0.107, 7.6, 0.33, 7.0], "100 to 120": [7.3, 0.089, 5.2, 0.27, 6.7], "120 to 140": [8.0, 0.076, 4.8, 0.25, 6.8], "140 to 160": [8.2, 0.061, 3.9, 0.22, 6.5], "160 to 180": [6.2, 0.04, 1.9, 0.14, 7.0], "180 to 200": [1.4, 0.017, 0.2, 0.05, 3.4], "200 to 220": [0.8, 0.022, 0.1, 0.04, 1.5], "220 to 240": [1.8, 0.026, 0.3, 0.05, 10.3], "240 to 260": [2.7, 0.034, 0.7, 0.08, 7.8], "260 to 280": [4.4, 0.055, 1.7, 0.11, 9.9], "280 to 300": [4.9, 0.051, 1.8, 0.12, 10.3], "300 to 320": [4.4, 0.041, 1.2, 0.11, 5.7], "320 to 340": [3.5, 0.028, 0.7, 0.07, 3.8], "340 to 360": [0.7, 0.015, 0.1, 0.05, 1.5], "360 to 380": [0.1, 0.0, 0.0, 0.02, 0.0]}}, "run_times": ["r²SCAN+rVV10 relaxation, perturbation theory and Allen–Feldman sums in our DFT code, 4 runs (97 to 103 atoms): 779 to 965 s each on 16 vCPUs (AMD EPYC).", "r²SCAN+rVV10 relaxation, perturbation theory with a field and Allen–Feldman sums in our DFT code, 2 runs (97 atoms): 740 to 776 s each on 16 vCPUs (AMD EPYC)."]}